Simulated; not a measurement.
{"material": "amorphous Sb₃₄Ge₂₇Se₃₉", "family": "selector and phase-change alloys", "design": {"base": "Se", "second": "Ge", "second_percent": 27, "third": "Sb", "third_percent": 34, "fourth": null, "fourth_percent": 0}, "nominal_atomic_percent": {"Ge": 27.0, "Sb": 34.0, "Se": 39.0}, "method": "One cell of this glass, which learned potentials quenched from the melt and DFT then relaxed. One cell's values scatter about the glass's. The melts were cooled under a load, which was chosen to bring six trial glasses near their measured densities. So fast a quench leaves more disorder than a real glass has, and the composition may really crystallise or unmix. The cells were relaxed in r²SCAN+rVV10 at one k-point, without spin, first by VASP and then more tightly by our DFT code, which moved this cell's atoms by up to 0.06 Å. The density, the neighbours, the spectrum and HSE06's levels are our DFT code's, of the cells as it left them. The moduli, the formation energy and any dielectric constant are VASP's, of the cells as VASP had left them. A cell counts as relaxed if no force is over 0.15 eV/Å. A learned potential proposes how the ions follow a strain or a field, and directions in which it slides are pinned. That can leave one cell's modulus a fifth too high. The moduli are Voigt's averages, an upper bound. Neighbours are counted within 0.4 Å of the sum of their covalent radii but not across four-membered rings, and their means are over the atoms. The mean bond length averages each kind of bond's median. The formation energy is from the elements' crystals and molecules, whose runs had their own cutoff and k-meshes, with no correction. The electrons' responses are plain r²SCAN's. The spectrum is our DFT code's, of independent electrons on a 2×2×2 mesh, with the empty bands raised by HSE06's shift. Tauc's line is fitted where α is 100,000 to 400,000 per cm. The index is at 1550 nm, from that spectrum alone. The index leaves out the defects' absorption, below the Tauc gap or under 0.25 eV in r²SCAN. A nearly gapless cell's index can be a fifth from the others'. In plain r²SCAN this cell's gap is 0.64 eV at Γ, but 0.29 eV on the spectrum's mesh, so a gap at Γ overstates its band gap.", "check_against_measurements": {"summary": "Against measurements on chalcogenide films and glasses, this method's mean error, and its root-mean-square error in a change, were: density 3% low and 4% (32 cases, and 1 with no value); Young's modulus 14% low and 20% (32 cases); index 7% high and 11% (18 cases); dielectric constant κ 4% high and 24% (8 cases, and 2 with no value); Tauc gap 22% low and 29% (27 cases). Over amorphous materials of all sorts, they were 1% high and 2% for 50 bond lengths, and 1% high and 13% for 53 coordination numbers. Between like materials the Tauc gap did no better than predicting no change. There were too few cases to judge dielectric constant κ. No formation energy or thermal conductivity was compared. The check didn't have our DFT code's relaxation, spectra and levels, so the errors with those are untested.", "properties": {"density": {"bar": "met", "least_change_taken_as_resolved": "10%"}, "Young's modulus": {"bar": "missed, with an error in a change of 20%, against a bar of 13% and 44% for predicting no change", "least_change_taken_as_resolved": "22%"}, "refractive index": {"bar": "missed, with an error in a change of 11%, against a bar of 3.5% and 22% for predicting no change", "least_change_taken_as_resolved": "13%"}, "mean bond length": {"bar": "missed, with an error in a change of 2.7% among films, against a bar of 2% and 22% for predicting no change", "least_change_taken_as_resolved": "4%"}, "mean coordination number": {"bar": "missed, with an error in a change of 13% (15% among films), against a bar of 10% and 69% for predicting no change", "least_change_taken_as_resolved": "17%"}}, "failed": {"Tauc gap, between like materials": "an error in a change of 29%, against a bar of 9% and 24% for predicting no change"}}, "atoms_in_the_cell": {"Ge": 27, "Sb": 34, "Se": 39}, "density_g_per_cm3": 5.228, "youngs_modulus_gpa": null, "mean_coordination": 2.9, "mean_bond_length_angstrom": 2.594, "formation_energy_ev_per_atom": -0.069, "refractive_index": 4.298, "tauc_gap_ev": 0.492, "bulk_modulus_gpa": null, "shear_modulus_gpa": null, "hse06_gap_between_levels_at_gamma_ev": 0.874, "failures": ["It gave no response to a field. The electrons didn't reach self-consistency."], "structure_from_the_learned_potential": {"cubic_cell_side_angstrom": 14.245, "positions_angstrom": {"Ge": [[1.339, 9.877, 4.53], [7.082, 1.165, 9.304], [9.791, 8.047, 3.114], [9.865, 2.762, 0.642], [2.812, 6.15, 3.723], [0.264, 8.063, 10.434], [13.16, 4.727, 9.785], [8.369, 13.302, 9.249], [8.746, 8.581, 0.998], [0.118, 9.987, 12.006], [7.277, 1.85, 6.908], [0.328, 13.287, 4.448], [1.414, 11.925, 11.211], [12.26, 0.747, 2.219], [5.052, 3.274, 4.679], [6.236, 11.485, 6.913], [7.901, 10.084, 5.74], [4.632, 8.951, 4.874], [2.958, 7.4, 12.71], [2.907, 9.551, 8.428], [2.342, 13.344, 7.926], [10.524, 10.899, 11.032], [3.302, 1.405, 4.76], [4.269, 13.263, 4.554], [0.951, 1.393, 3.999], [5.678, 4.633, 6.693], [4.812, 6.972, 6.389]], "Sb": [[11.926, 9.847, 13.011], [8.39, 9.233, 11.039], [7.2, 11.371, 12.659], [5.106, 12.848, 1.964], [8.474, 6.254, 4.553], [10.902, 1.264, 10.259], [8.034, 5.251, 9.92], [5.147, 5.282, 10.367], [11.196, 7.874, 7.22], [5.504, 3.18, 12.436], [8.061, 0.88, 14.24], [0.81, 5.102, 0.399], [3.622, 10.999, 6.259], [11.999, 6.583, 2.987], [7.878, 13.567, 2.46], [14.096, 2.401, 7.537], [8.083, 2.68, 11.292], [6.278, 7.767, 1.321], [9.954, 10.558, 4.087], [8.823, 11.225, 0.792], [2.589, 0.817, 13.221], [9.611, 7.463, 12.988], [11.138, 5.529, 5.525], [5.172, 0.276, 12.17], [12.882, 1.691, 12.375], [12.261, 13.639, 8.424], [1.656, 9.288, 14.092], [6.992, 6.129, 13.261], [13.175, 9.123, 3.309], [8.283, 7.787, 6.98], [6.32, 2.909, 1.163], [11.72, 11.539, 1.076], [9.839, 13.127, 7.005], [5.102, 9.907, 13.997]], "Se": [[9.633, 1.399, 6.494], [4.85, 5.112, 3.111], [11.484, 3.671, 13.371], [0.656, 8.759, 8.188], [7.963, 4.326, 7.43], [6.789, 11.493, 9.23], [0.918, 4.989, 3.006], [1.479, 11.809, 2.966], [3.982, 0.918, 1.27], [12.072, 11.116, 9.217], [0.38, 12.306, 6.604], [0.312, 4.955, 7.895], [4.824, 0.486, 9.645], [13.512, 2.722, 5.06], [3.06, 8.515, 3.05], [0.24, 1.45, 1.712], [3.385, 10.773, 10.463], [1.959, 6.428, 10.805], [8.431, 4.688, 1.042], [4.34, 3.822, 8.436], [2.449, 1.507, 7.069], [11.408, 14.027, 0.218], [4.776, 7.975, 8.561], [3.323, 5.636, 0.033], [2.543, 6.247, 6.039], [6.974, 2.246, 3.741], [5.171, 8.118, 12.018], [1.006, 13.941, 10.029], [6.494, 9.857, 3.74], [10.8, 2.498, 2.84], [12.209, 13.369, 3.965], [11.369, 3.518, 8.824], [11.977, 9.863, 5.604], [14.0, 7.485, 0.229], [1.794, 12.608, 13.482], [0.224, 3.397, 11.245], [12.445, 6.844, 10.587], [6.383, 13.599, 5.814], [9.616, 13.103, 11.367]]}}, "structure_relaxed_by_dft": {"cubic_cell_side_angstrom": 14.287, "positions_angstrom": {"Ge": [[1.44, 9.855, 4.633], [7.077, 1.277, 9.29], [9.722, 8.259, 2.996], [9.933, 2.797, 0.742], [2.76, 6.242, 3.751], [0.15, 8.082, 10.331], [13.208, 4.692, 9.774], [8.312, 13.398, 9.27], [8.585, 8.796, 0.931], [14.217, 9.929, 11.983], [7.408, 2.045, 6.905], [0.396, 13.327, 4.545], [1.453, 11.81, 11.377], [12.328, 0.72, 2.204], [5.008, 3.381, 4.716], [6.314, 11.558, 6.865], [8.23, 10.512, 5.635], [4.794, 9.086, 4.9], [2.729, 7.248, 12.686], [3.085, 9.556, 8.527], [2.301, 13.266, 8.027], [10.45, 11.05, 11.313], [3.378, 1.409, 4.832], [4.329, 13.33, 4.583], [1.031, 1.375, 4.036], [5.749, 4.718, 6.72], [4.898, 7.05, 6.39]], "Sb": [[11.862, 9.905, 13.274], [8.41, 9.251, 11.075], [6.843, 11.212, 12.636], [5.113, 12.767, 2.032], [8.475, 6.653, 4.733], [10.865, 1.319, 10.397], [7.984, 5.334, 10.115], [5.099, 5.268, 10.37], [11.558, 8.157, 6.963], [5.331, 3.156, 12.508], [8.183, 0.871, 0.114], [0.649, 4.902, 0.491], [3.651, 11.069, 6.317], [11.802, 6.687, 2.711], [7.935, 13.302, 2.343], [14.254, 2.319, 7.578], [7.977, 2.739, 11.409], [6.23, 7.729, 1.384], [10.258, 10.804, 3.556], [8.84, 11.384, 0.338], [2.715, 0.634, 13.249], [9.485, 7.487, 13.075], [11.182, 5.759, 5.373], [5.298, 0.227, 12.164], [12.836, 1.696, 12.533], [12.241, 13.684, 8.667], [1.291, 8.974, 14.107], [6.926, 6.065, 13.363], [13.48, 8.948, 3.065], [8.664, 8.276, 7.101], [6.387, 2.844, 1.267], [12.577, 11.313, 1.429], [9.901, 13.197, 7.127], [4.888, 9.721, 14.088]], "Se": [[9.723, 1.404, 6.469], [4.533, 4.908, 2.907], [11.439, 3.722, 13.422], [0.758, 8.958, 8.192], [8.025, 4.496, 7.526], [6.802, 11.546, 9.217], [0.675, 5.418, 3.107], [1.582, 11.805, 3.112], [4.015, 0.775, 1.281], [11.982, 11.18, 9.462], [0.294, 12.418, 6.712], [0.412, 4.865, 7.938], [4.842, 0.482, 9.647], [13.664, 2.699, 5.121], [3.169, 8.602, 3.098], [0.321, 1.37, 1.753], [3.48, 10.784, 10.584], [1.866, 6.444, 10.638], [8.428, 4.675, 1.174], [4.413, 3.787, 8.411], [2.551, 1.402, 7.147], [11.42, 13.962, 0.324], [4.949, 7.902, 8.61], [3.118, 5.473, 14.238], [2.612, 6.333, 6.084], [6.932, 2.278, 3.852], [4.971, 7.958, 12.109], [1.03, 13.839, 10.198], [6.639, 9.97, 3.72], [11.006, 2.58, 2.867], [12.32, 13.495, 4.066], [11.503, 3.369, 8.779], [12.222, 10.071, 5.174], [13.769, 7.062, 13.929], [1.881, 12.468, 13.629], [0.127, 3.495, 11.442], [12.341, 6.866, 10.237], [6.398, 13.724, 5.829], [9.366, 13.196, 11.48]]}}, "structure_as_vasp_had_left_it": {"cubic_cell_side_angstrom": 14.296, "positions_angstrom": {"Ge": [[1.437, 9.854, 4.642], [7.082, 1.28, 9.29], [9.728, 8.279, 3.001], [9.937, 2.807, 0.746], [2.757, 6.238, 3.748], [0.149, 8.089, 10.332], [13.22, 4.694, 9.777], [8.319, 13.408, 9.272], [8.583, 8.798, 0.931], [14.219, 9.935, 11.991], [7.418, 2.046, 6.899], [0.402, 13.338, 4.551], [1.454, 11.816, 11.393], [12.344, 0.728, 2.208], [5.016, 3.38, 4.714], [6.322, 11.567, 6.868], [8.247, 10.526, 5.639], [4.798, 9.093, 4.904], [2.717, 7.24, 12.698], [3.093, 9.564, 8.537], [2.308, 13.273, 8.041], [10.447, 11.054, 11.32], [3.388, 1.408, 4.839], [4.335, 13.335, 4.586], [1.041, 1.377, 4.04], [5.76, 4.72, 6.721], [4.905, 7.052, 6.393]], "Sb": [[11.859, 9.916, 13.29], [8.404, 9.25, 11.075], [6.827, 11.22, 12.638], [5.118, 12.763, 2.032], [8.483, 6.671, 4.749], [10.869, 1.32, 10.403], [8.004, 5.342, 10.121], [5.111, 5.287, 10.372], [11.587, 8.172, 6.973], [5.331, 3.161, 12.516], [8.196, 0.867, 0.107], [0.615, 4.9, 0.493], [3.653, 11.083, 6.324], [11.811, 6.699, 2.71], [7.944, 13.308, 2.351], [14.265, 2.313, 7.585], [7.988, 2.739, 11.418], [6.225, 7.725, 1.396], [10.267, 10.832, 3.553], [8.834, 11.391, 0.33], [2.722, 0.635, 13.255], [9.49, 7.488, 13.081], [11.197, 5.768, 5.381], [5.314, 0.219, 12.174], [12.844, 1.702, 12.547], [12.259, 13.685, 8.676], [1.282, 8.973, 14.123], [6.923, 6.06, 13.376], [13.489, 8.969, 3.064], [8.686, 8.294, 7.126], [6.384, 2.839, 1.261], [12.593, 11.352, 1.423], [9.914, 13.198, 7.128], [4.875, 9.725, 14.107]], "Se": [[9.736, 1.401, 6.47], [4.502, 4.872, 2.884], [11.438, 3.732, 13.428], [0.763, 8.969, 8.193], [8.04, 4.503, 7.527], [6.811, 11.55, 9.223], [0.652, 5.454, 3.106], [1.587, 11.811, 3.118], [4.027, 0.771, 1.279], [11.981, 11.177, 9.466], [0.294, 12.428, 6.722], [0.424, 4.861, 7.945], [4.845, 0.482, 9.654], [13.684, 2.708, 5.122], [3.172, 8.603, 3.101], [0.33, 1.371, 1.752], [3.487, 10.794, 10.597], [1.863, 6.445, 10.638], [8.427, 4.68, 1.179], [4.424, 3.789, 8.417], [2.559, 1.403, 7.156], [11.427, 13.964, 0.333], [4.961, 7.904, 8.618], [3.092, 5.451, 14.24], [2.618, 6.326, 6.086], [6.942, 2.274, 3.852], [4.964, 7.953, 12.128], [1.029, 13.849, 10.216], [6.645, 9.975, 3.722], [11.025, 2.593, 2.868], [12.332, 13.509, 4.07], [11.518, 3.364, 8.777], [12.232, 10.091, 5.175], [13.754, 7.069, 13.931], [1.89, 12.473, 13.646], [0.124, 3.507, 11.46], [12.345, 6.873, 10.221], [6.408, 13.738, 5.831], [9.367, 13.206, 11.489]]}}, "notes_on_the_results": {"why_null": "Values of youngs_modulus_gpa, bulk_modulus_gpa and shear_modulus_gpa that aren't known to be sound are left out."}, "run_times": ["melt and quench on a learned NEP in LAMMPS, and an anneal on PET-MAD-S 1.6, 6 runs (100 atoms): 774 to 1,501 s each on 4 vCPUs (AMD EPYC, Intel Xeon).", "r²SCAN+rVV10 relaxation in our DFT code, 6 runs (100 atoms): 95 to 303 s each on 8 vCPUs (AMD EPYC, Intel Xeon).", "r²SCAN optical spectrum and HSE06 levels in our DFT code, 6 runs (100 atoms): 122 to 173 s each on 16 vCPUs (AMD EPYC, Intel Xeon)."]}